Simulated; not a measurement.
{"formula": "C13H14ClN", "space_group": "P2_1", "property": "band gap", "method": {"name": "HSE06, without phonons or spin–orbit coupling, but for the values that name the coupling", "program": "dft", "known_error": ""}, "values": {"band_gap_eV": 3.59, "gap_type": "direct", "valence_top_at": "Γ", "conduction_bottom_at": "Γ", "least_direct_gap_eV": 3.59, "band_gap_with_spin_orbit_eV": 3.59}, "structure": {"cell": {"a": 10.215, "b": 5.318, "c": 10.526, "beta": 96.25}, "sites": [["C", "2a", 0.0167, 0, 0.3695], ["C", "2a", 0.1128, 0.892, 0.9288], ["C", "2a", 0.118, 0.1536, 0.3625], ["C", "2a", 0.1531, 0.9531, 0.0538], ["C", "2a", 0.1569, 0.0317, 0.8284], ["C", "2a", 0.2392, 0.2335, 0.8544], ["C", "2a", 0.2405, 0.1563, 0.0846], ["C", "2a", 0.2481, 0.0707, 0.3225], ["C", "2a", 0.2834, 0.3003, 0.9819], ["C", "2a", 0.2893, 0.2229, 0.2123], ["C", "2a", 0.3706, 0.5047, 0.0085], ["C", "2a", 0.3735, 0.4249, 0.2337], ["C", "2a", 0.4145, 0.5661, 0.1322], ["H", "2a", 0.0237, 0.8021, 0.3461], ["H", "2a", 0.048, 0.7326, 0.9079], ["H", "2a", 0.0773, 0.5653, 0.6042], ["H", "2a", 0.1113, 0.3526, 0.3851], ["H", "2a", 0.1174, 0.8406, 0.1286], ["H", "2a", 0.127, -0.0228, 0.7302], ["H", "2a", 0.2431, 0.8714, 0.297], ["H", "2a", 0.2728, 0.3444, 0.7778], ["H", "2a", 0.3384, 0.9385, 0.4972], ["H", "2a", 0.3413, 0.2565, 0.4861], ["H", "2a", 0.4009, 0.6136, 0.9294], ["H", "2a", 0.4109, 0.4778, 0.3304], ["H", "2a", 0.4452, 0.0809, 0.411], ["H", "2a", 0.481, 0.7231, 0.1529], ["N", "2a", 0.3495, 0.0891, 0.436], ["Cl", "2a", 0.3446, 0.5918, 0.5877]], "relaxed_in": "r²SCAN+rVV10", "starting_structure": "a measured one from the Crystallography Open Database"}, "ground_state": {"method": "r²SCAN+rVV10", "program": "dft", "energy_above_hull_meV_per_atom": 162, "band_gap_eV": 2.93, "magnetic_order": "none"}, "notes_on_the_results": {"notes": ["Spin–orbit coupling doesn't change the gap in r²SCAN on this structure, and so is taken not to change HSE06's."]}, "run_times": {"this_property": ["HSE06 single point with band energies (58 atoms, 18 k-points, bands at 6 k-points): 26 s on 32 vCPUs (AMD EPYC).", "r²SCAN single point, 2 runs (58 atoms): 7 s (18 k-points) and 17 s (72 k-points) on 16 vCPUs (AMD EPYC).", "r²SCAN single point with band energies, 2 runs (58 atoms, 18 k-points): 10 s (bands at 5 k-points) and 26 s (bands at 66 k-points) on 16 vCPUs.", "r²SCAN+SOC single point with band energies (58 atoms, 18 k-points, with a search for the band edges over many further k-points): 1.7 min on 16 vCPUs (AMD EPYC).", "Together these used 57 vCPU-minutes.", "Of these, the runs added for a study of the band edges with spin–orbit coupling (methods run: r²SCAN, r²SCAN+SOC) used 43 vCPU-minutes.", "A calculation may also rest on runs that weren't added for it."]}}